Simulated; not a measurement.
{"step": "Ni(CH2CHCH2)(Cp)* → Ni(Cp)* + CH2CHCH2*", "covered_by": "Ni*, 18 in the cell, or 15.6 a nm²", "abbreviations": {"Cp": "cyclopentadienyl, C5H5"}, "face": "NiSi₂(111)", "about": "Part of a network of reactions for the thermal atomic layer deposition of NiSi2 on itself. The slab was cut from the crystal at rev-vdW-DF2's lattice (a = 5.437 Å), and is 10.9 Å thick, with its lowest 50% of atoms held and Si outermost. In rev-vdW-DF2 it had the lowest surface energy of 18 endings of 9 low-index faces that aren't polar, each in its smallest cell, at chemical potentials midway between those of the film's equilibria with its two neighbouring solids. In rev-vdW-DF2's tests of this slab with Cl, CO and an adatom, a finer k-mesh than the energies' moved an energy of adsorption by up to 0.02 eV (2.5%), a wider cell (where the site was the same) by 0.009 eV (1.1%), and more held layers by 0.01 eV (1.2%), where the percentages are of those energies' mean size.", "method": "Plane-wave PAW DFT in our DFT code. rev-vdW-DF2 made the structures and vibrations, from starts that learned potentials proposed, and r²SCAN+rVV10, optB88-vdW and RPBE are single points on those structures. optB88-vdW is close kin to rev-vdW-DF2, so their agreement shows little. RPBE has no dispersion, so it binds large fragments too weakly, to the slab and to each other. A star marks what is adsorbed. Energies are electronic, with no zero-point energy unless they say so. PET-MAD ran with D3 dispersion. The slab is Ni36Si72, with its lowest 54 atoms held, in a cell of 1.15 nm² by 30 Å, with a dipole correction. Its k-mesh is 2×2 shifted for structures and 3×3 shifted for energies, which are extrapolated from a Gaussian smearing of 0.2 eV. Each energy had a search for lower electronic states. rev-vdW-DF2's also tested for a magnet, and the other methods have spin only where it found one. But r²SCAN+rVV10, which favours magnets, was tried with spin on this layer in any case. In a bond or a structure the slab's atoms are marked (s) and the layer's (l), and z is from the slab's highest atom under the layer alone. Atoms count as bonded within 1.22 times the sum of their covalent radii plus 0.1 Å, and hollows of different stacking aren't told apart. Wavenumbers are with the slab held still, so by the reduced mass the stretch of a bond to one of its atoms is too low, by up to about half where that atom is much the lighter. The layer is held still too, so the stretch of a heavy atom's bond to one of its light atoms can be several times too low. The layer serves as the surface. Its atoms stay near their places in the lowest arrangement found in which all touch the slab, and none of the slab's moves by over about 1.8 Å. Each energy is taken against that layer alone. Whatever the equation names is added to the whole layer. Whether such a layer would form, or last at a process's temperature, isn't tested here. Each reactant and product is at its lowest found, in a cell of its own with the whole layer. But Ni(CH2CHCH2)(Cp)* was sought by landing the free molecule, so a lower form may lie behind a barrier. A path may pass through such a form, and the values still count from the given one.", "the_layer_alone_in_rev-vdW-DF2": {"copies_by_their_bonds": {"Ni to 3 Ni and 4 Si": 9, "Ni to 1 Ni and 3 Si": 9}, "contacts_of_bonding_length_between_copies": {"Ni–Ni": 27}, "it_rebuilds_the_face": "It moves atoms of the slab by up to about 1.4 Å."}, "search": "The learned potential PET-MAD began 32 scans, and refined the lowest. DFT tried 2 of its lowest paths, and a lower one may exist. Moves between sites are taken to be faster than the step.", "known_errors": ["Against 15 barriers of small molecules on Ru, Rh, Ir and NiAl, derived from measurements (three are those of functionals that match molecular beams, one of them RPBE), the mean absolute error was 0.41 eV (46% of the mean size) in rev-vdW-DF2, 0.50 (55%) in r²SCAN+rVV10, 0.35 (39%) in optB88-vdW and 0.16 (18%) in RPBE. On average rev-vdW-DF2 put the 7 from the gas 0.56 eV (77%) too low, the 5 splittings on the surface 0.29 eV (31%) too low and the 3 recombinations 0.28 eV (22%) too high. In rev-vdW-DF2, 29 differences between them of over 0.2 eV (0.87 on average) were 58% off, and 86% had the right sign. So rev-vdW-DF2 missed our pass mark (0.2 eV and 25%, with differences under 50% off and 85% right in sign). RPBE met it. Trends between faces are barely tested. No measured case had a halogen, a precursor or a large ligand, or was on Mo or a silicide.", "In all 26 whole reactions that were checked against tabulated enthalpies (of metal halides, carbonyls and RuO₄), all four methods put the way from the gaseous precursor to the film too far uphill, by a mean 1.6 to 1.9 eV a molecule (47% to 57% of the mean size). Their spread doesn't show this error, and how it's shared among the steps is unknown.", "That check is of clean faces. Among spectators only two values were checked, water's binding among O on Ru and CO's barrier to burning among O on Rh (with 0.44 of a layer, against the measured 0.5), and the mean absolute error was 0.18 eV (20% of the mean size) in rev-vdW-DF2, 0.33 (37%) in r²SCAN+rVV10, 0.18 (21%) in optB88-vdW and 0.27 (30%) in RPBE. These are too few for a pass.", "A lower arrangement may exist. A fragment that is no step's reactant has seldom had such a start.", "Of 161 random states and tops on covered faces, a search twice as long from another seed found one lower by over 0.1 eV for 29 (18%), by 1.12 eV at most, and only a higher one for 25. It found one for 1 of the 2 that had none.", "In 14 random cases with no spin in the narrower cells, VASP's r²SCAN+rVV10 gave the saddles' heights over their two ends within 0.008 eV of this program's on average (1.0% of their mean size), and 0.04 eV at worst."], "outcome": "The top is a saddle that was converged on DFT's forces, with a negative curvature along its mode. DFT relaxations from its two sides gave the structures before and after it. Those could stop at 0.05 eV/Å, so either may be a shelf and no true minimum. It's the highest point of a path of several stages, not all of which DFT followed. The reactants are still whole on both sides of this saddle, so it only changes how they're bound. A further search went on from there towards the products, and its top lies 0.35 eV lower in rev-vdW-DF2.", "top_above_the_reactants_eV": {"covered": {"rev-vdW-DF2": 0.72, "r²SCAN+rVV10": 0.82, "optB88-vdW": 0.61, "RPBE": 0.46, "range": "0.36 eV, 55% of their mean size (0.21 eV without RPBE)"}, "clean": {"rev-vdW-DF2": 0.31, "r²SCAN+rVV10": 0.43, "optB88-vdW": 0.25, "RPBE": 0.27}}, "top_above_the_free_molecule_eV": {"covered": {"rev-vdW-DF2": -1.75, "r²SCAN+rVV10": -2.01, "optB88-vdW": -1.69, "RPBE": 0.12, "range": "2.13 eV, 153% of their mean size (0.32 eV without RPBE)", "signs": "differ, but only by RPBE's"}, "clean": {"rev-vdW-DF2": -1.41, "r²SCAN+rVV10": -1.51, "optB88-vdW": -1.59, "RPBE": -0.18}}, "top_above_the_products_eV": {"covered": {"rev-vdW-DF2": 1.03, "r²SCAN+rVV10": 1.13, "optB88-vdW": 1.03, "RPBE": 1.27, "range": "0.24 eV, 22% of their mean size (0.10 eV without RPBE)"}, "clean": {"rev-vdW-DF2": 1.57, "r²SCAN+rVV10": 1.71, "optB88-vdW": 1.45, "RPBE": 1.34}}, "reaction_energy_eV": {"covered": {"rev-vdW-DF2": -0.31, "r²SCAN+rVV10": -0.31, "optB88-vdW": -0.42, "RPBE": -0.81, "range": "0.50 eV, 108% of their mean size (0.11 eV without RPBE)", "signs": "agree"}, "clean": {"rev-vdW-DF2": -1.27, "r²SCAN+rVV10": -1.28, "optB88-vdW": -1.19, "RPBE": -1.08}}, "rise_of_the_top_from_the_clean_face_eV": {"rev-vdW-DF2": -0.34, "r²SCAN+rVV10": -0.5, "optB88-vdW": -0.1, "RPBE": 0.31, "range": "0.81 eV, 259% of their mean size (0.40 eV without RPBE)", "signs": "differ, but only by RPBE's"}, "rates": {"about": "By transition-state theory, at kT/h over the highest in free energy of the top and the two sides, with no tunnelling, diffusion or count of equivalent paths. Where two fragments meet, a constant is per site, and is to be multiplied by both coverages. The adsorbate's atoms vibrate harmonically on a rigid slab, with imaginary modes and those under 50 cm⁻¹ raised to that, which understates the entropy of what is loosely bound. They leave out the layer's own vibrations and the entropy of its arrangements.", "°C": [200, 300, 400], "forward": {"rev-vdW-DF2_zero_point_change_to_the_top_eV": 0.02, "rev-vdW-DF2_prefactor_over_the_top_at_300_°C_per_s": "2.2e+13", "log10_rate_constant_per_s": {"rev-vdW-DF2": [5.4, 6.8, 7.8], "r²SCAN+rVV10": [4.4, 6.0, 7.1], "optB88-vdW": [6.6, 7.8, 8.6], "RPBE": [8.1, 9.1, 9.7], "range": [3.7, 3.1, 2.6], "range_without_RPBE": [2.2, 1.8, 1.5]}}, "backward": {"rev-vdW-DF2_zero_point_change_to_the_top_eV": -0.07, "rev-vdW-DF2_prefactor_over_the_top_at_300_°C_per_s": "2.1e+12", "log10_rate_constant_per_s": {"rev-vdW-DF2": [2.1, 3.9, 5.2], "r²SCAN+rVV10": [1.0, 3.0, 4.4], "optB88-vdW": [2.0, 3.8, 5.1], "RPBE": [-0.5, 1.7, 3.3], "range": [2.6, 2.2, 1.9], "range_without_RPBE": [1.1, 0.9, 0.8]}}, "from_the_gas": {"about": "Of an ideal gas that is trapped at every collision, and then either leaves or takes this step, on 15 sites a nm².", "collisions_per_site_and_s_at_10_Pa": [6300.0, 5700.0, 5300.0], "log10_chance_per_collision": {"rev-vdW-DF2": [0.0, 0.0, 0.0], "r²SCAN+rVV10": [0.0, 0.0, 0.0], "optB88-vdW": [0.0, 0.0, 0.0], "RPBE": [-6.2, -5.9, -5.7], "range": [6.2, 5.9, 5.7], "range_without_RPBE": [0.0, 0.0, 0.0]}}}, "in_rev-vdW-DF2": {"apart": {"Ni(CH2CHCH2)(Cp)*": "Ni to 4 Ni and 1 Si; C to 1 Ni (×6); H to 1 Ni", "Ni(Cp)*": "Ni to 4 Ni and 1 Si", "CH2CHCH2*": "C to 1 Ni (×3)"}, "along_the_path": {"before": {"eV_against_the_top_on_the_structures_mesh": -0.03, "parting_Ni1–C7_Å": 2.1, "bonded": "Ni to 3 Ni and 1 Si; C to 1 Ni (×4)"}, "top": {"eV_against_the_top_on_the_structures_mesh": 0.0, "parting_Ni1–C7_Å": 2.1, "bonded": "Ni to 4 Ni and 2 Si; C to 1 Ni (×4)"}, "after": {"eV_against_the_top_on_the_structures_mesh": -0.41, "parting_Ni1–C7_Å": 2.06, "bonded": "Ni to 4 Ni and 1 Si; C to 1 Ni (×5)"}}, "at_the_top": {"bonds_to_the_slab_Å": {"Ni1–Ni(l)": [2.38, 2.52, 2.54, 2.75], "Ni1–Si(s)": [2.61, 2.82], "C2–Ni(l)": [2.02], "C7–Ni(l)": [2.22], "C10–Ni(l)": [2.15], "C18–Ni(l)": [2.11]}, "own_bonds_Å": {"C2–C5": 1.44, "Ni1–C7": 2.1, "C5–C7": 1.42, "Ni1–C12": 2.14, "C10–C12": 1.46, "Ni1–C14": 2.07, "C12–C14": 1.44, "C14–C16": 1.42, "C10–C18": 1.43, "C16–C18": 1.42}, "bader_charge_e": -0.34, "bader_charges_e": {"Ni1": 0.28, "C2": -0.17, "C5": -0.05, "C7": -0.21, "C10": -0.11, "C12": -0.14, "C14": -0.11, "C16": -0.06, "C18": -0.12}, "work_function_eV": {"the_layer_alone": 4.96, "with_it": 4.15}, "wavenumbers_cm-1": "74i 50 65 91 105 129 154 160 177 217 259 273 320 346 377 436 502 559 577 682 736 739 744 770 776 798 831 854 890 936 953 956 977 995 1025 1044 1068 1165 1203 1225 1286 1312 1344 1377 1389 1398 1426 2722 2918 2977 3025 3043 3054 3088 3107 3114 3130", "structure_Å": "Ni1 0.00 0.00 1.90; C2 -2.95 1.69 2.60; H3 -3.96 1.25 2.67; H4 -2.89 2.68 3.07; C5 -1.93 0.78 3.06; H6 -1.26 1.18 3.84; C7 -1.82 -0.59 2.75; H8 -2.72 -1.02 2.22; H9 -1.43 -1.28 3.50; C10 2.87 0.26 2.47; H11 3.77 0.86 2.26; C12 1.64 0.84 2.99; H13 1.52 1.91 3.17; C14 0.97 -0.21 3.71; H15 0.20 -0.08 4.46; C16 1.71 -1.41 3.53; H17 1.43 -2.39 3.92; C18 2.90 -1.13 2.81; H19 3.78 -1.78 2.77; Si(s) 0.40 -2.27 0.28; Si(s) -1.47 1.03 0.00; Ni(l) 0.39 -0.15 -0.59; Ni(l) 0.50 2.09 0.55; Ni(l) -1.61 -1.22 0.63; Ni(l) 2.33 -0.96 0.78; Ni(l) -3.38 2.11 0.67"}}, "notes": ["Ni(CH2CHCH2)(Cp)* is bound differently on the clean face (Ni to 1 Si; C to 1 Si), so the two faces' values are of unlike states.", "Ni(Cp)* is bound differently on the clean face (Ni to 3 Ni and 4 Si; C to 1 Si), so the two faces' values are of unlike states.", "The two faces' tops are bound in unlike ways, so their difference includes a change of path."], "run_times": ["a search for a fragment's layers with the learned potential PET-MAD (135 atoms): 3,081 s on 16 vCPUs (AMD EPYC).", "anneals by molecular dynamics, and relaxations with a learned potential, and not DFT (126 atoms): 50 s on one shared H100.", "relaxations with a learned potential, and not DFT (126 atoms): 1 s on one shared H100.", "rev-vdW-DF2 relaxation of a slab in our DFT code, 3 runs (126 atoms): 175 to 299 s each on 16 vCPUs (AMD EPYC, Intel Xeon).", "rev-vdW-DF2 single point on a slab in our DFT code, with a search for lower electronic states, 4 runs (126 to 145 atoms): 41 to 895 s each on 16 vCPUs (AMD EPYC, Intel Xeon).", "a search for a fragment's poses with the learned potential PET-MAD (145 atoms): 2,109 s on 16 vCPUs (Intel Xeon).", "a search for a step's saddles with the learned potential PET-MAD, 2 runs (145 atoms): 2,275 to 2,751 s each on 16 vCPUs (AMD EPYC).", "rev-vdW-DF2 search for a saddle and its ends in our DFT code, with the learned potential PET-MAD choosing the steps, 2 runs (145 atoms): 1,320 to 2,577 s each on 16 vCPUs (AMD EPYC, Intel Xeon).", "r²SCAN+rVV10 single point on a slab in our DFT code, with a search for lower electronic states, 2 runs (126 to 145 atoms): 415 to 452 s each on 16 vCPUs (Intel Xeon).", "optB88-vdW single point on a slab in our DFT code, with a search for lower electronic states, 2 runs (126 to 145 atoms): 110 to 160 s each on 16 vCPUs (Intel Xeon).", "RPBE single point on a slab in our DFT code, with a search for lower electronic states, 2 runs (126 to 145 atoms): 60 to 89 s each on 16 vCPUs (AMD EPYC, Intel Xeon).", "r²SCAN+rVV10 single point on a slab in our DFT code, with a search for lower electronic states, 2 runs (126 to 145 atoms): 664 to 729 s each on 32 vCPUs (Intel Xeon).", "rev-vdW-DF2 force constants of an adsorbate by finite differences in our DFT code, 4 runs (145 atoms): 692 to 2,428 s each on 16 vCPUs (AMD EPYC, Intel Xeon)."]}